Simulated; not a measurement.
{"formula": "ZrTi2Ni2Pd2As4", "space_group": "Pm", "property": "orbital make-up of the electronic states", "method": {"name": "r²SCAN, with Löwdin's projections of the states", "program": "our DFT code", "known_error": "In our tests on 61 crystals, our DFT code and VASP agreed within 0.05 eV on a centre and 1 point on a share nine times in ten, but another choice of orbitals often changes a share by 10 to 60% of itself, and typically moves a centre by 0.1 eV, or by 0.3 for an early metal's d and 0.7 for a metal's p."}, "notes": ["Our DFT code projects the states on free atoms' orbitals, made orthogonal by Löwdin's method, and our own script averages over energy, so counts and shares are approximate.", "A shell's centre is the mean energy of the middle 80% of its filled states, over all its element's atoms, and its marks are the means around their 10% and 90% points. Its count includes its share of the bonds, so a formally empty shell has one too.", "Energies are from the Fermi level, and states are counted down to −12 eV, or −17 for Zr 4d, Ti 3d, As 4s and As 4p. A shell may have gaps between its marks, so its centre is a mean and needn't be a level. Weight in a distant band can pull a mark far out, and the centre too.", "Densities of states are of both spins, and are converged to about 5%, except beside narrow peaks and in dips. Those at the Fermi level are averaged over about 0.1 eV, so beside a steep edge they take in its tail.", "The rest of the states lies in shells that aren't named, such as most elements' outer s, or in no orbital, as between the atoms. Most metals' empty p shells aren't projected on, so their neighbours' counts and shares take in part of that weight."], "caution": "The crystal's structure or ground state is in some doubt; see the notes after the results.", "structure": {"cell": {"a": 6.373, "b": 3.807, "c": 7.311, "beta": 90.73}, "sites": [["Zr", "1a", 0, 0, 0], ["Ti", "1b", 0.0741, 0.5, 0.6115], ["Ti", "1b", 0.5619, 0.5, 0.4904], ["Ni", "1a", 0.9181, 0, 0.3658], ["Ni", "1b", 0.1602, 0.5, 0.2568], ["Pd", "1a", 0.3809, 0, 0.7406], ["Pd", "1b", 0.6798, 0.5, 0.8756], ["As", "1a", 0.2942, 0, 0.4028], ["As", "1a", 0.792, 0, 0.6622], ["As", "1b", 0.2879, 0.5, 0.946], ["As", "1b", 0.7752, 0.5, 0.208]], "relaxed_in": "r²SCAN", "starting_structure": "a calculated one from the Open Quantum Materials Database"}, "values": {"filled_shells": {"Zr 4d": {"electrons_per_atom": 3.1, "centre_eV": -3.15, "lower_mark_eV": null, "upper_mark_eV": -0.8}, "Ti 3d": {"electrons_per_atom": 2.9, "centre_eV": -2.28, "lower_mark_eV": -6.1, "upper_mark_eV": -0.6}, "Ni 3d": {"electrons_per_atom": 8.9, "centre_eV": -2.41, "lower_mark_eV": -4.3, "upper_mark_eV": -1.1}, "Pd 4d": {"electrons_per_atom": 9.2, "centre_eV": -3.81, "lower_mark_eV": -5.6, "upper_mark_eV": -1.8}, "As 4s": {"electrons_per_atom": 1.6, "centre_eV": -12.19, "lower_mark_eV": -13.0, "upper_mark_eV": -7.9}, "As 4p": {"electrons_per_atom": 3.8, "centre_eV": -4.31, "lower_mark_eV": -6.4, "upper_mark_eV": -1.3}}, "states_at_the_fermi_level_per_eV_per_atom": 0.17, "mean_states_per_eV_per_atom_in_ranges_from_the_fermi_level": {"−1.5 to 0 eV": 0.58, "−0.3 to 0 eV": 0.18, "0 to 0.3 eV": 0.53, "0 to 1.5 eV": 0.73}, "shares_at_the_fermi_level_percent": {"Ti 3d": 44, "Ni 3d": 19, "As 4p": 15, "Zr 4d": 10, "Pd 4d": 7, "As 4s": 1, "the rest": 4}, "states_at_the_fermi_level_per_eV_per_atom_of_its_element": {"Zr 4d": 0.2, "Ti 3d": 0.42, "Ni 3d": 0.18, "Pd 4d": 0.07, "As 4s": 0.005, "As 4p": 0.07}}, "ground_state": {"method": "r²SCAN", "program": "our DFT code", "energy_above_hull_meV_per_atom": 12, "magnetic_order": "none"}, "notes_on_the_results": {"notes": ["Part of Zr 4d lies far down, among the s bands, which pull its lower mark down to −8.0 eV, so that isn't given as a value.", "Within 1.5 eV of the Fermi level the density of states, per eV and atom and averaged over about 0.1 eV, is highest (1.10) at −0.80 eV. It stays above half of that from −1.03 to −0.53 eV. Within 1.5 eV of the Fermi level it is lowest (0.15) at −0.05 eV.", "The remaining notes are on the crystal's structure and ground state.", "The ground state's bands, in r²SCAN, touch or overlap only slightly, and that functional can close a real gap."]}, "run_times": {"this_property": ["Our DFT code, r²SCAN single point with density of states (11 atoms, 270 k-points, 1,683-point k-mesh for the density of states): 94 s on 16 vCPUs (AMD EPYC)."]}}